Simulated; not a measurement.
{"formula": "Sr2CaUS6", "space_group": "P2_1/c", "property": "refractive index and optical absorption", "method": {"name": "r²SCAN+rVV10 by independent particles, moved to HSE06's gap, without excitons, local fields, phonons or spin–orbit coupling", "program": "dft", "known_error": "In our tests on 54 crystals with direct gaps over 1.2 eV, it missed the refractive index measured below the gap by 3% on average, while Abbe numbers were about a quarter too high, and absorption near the edge was often only half the measured."}, "notes": ["With an empty 5f shell, the real absorption can begin far under HSE06's gap. UO₃'s begins about 1 eV under it (Wei et al., Chem. Sci. 16, 6744, 2025), and uranyl salts absorb from 2.5 eV (Skrodzki et al., Sci. Rep. 8, 11629, 2018), though our HSE06 gives UO₂F₂ a gap of 5.0 eV. If p, d or f levels of uranium form a band edge, spin–orbit coupling mixes them, which can brighten a weak or forbidden transition, though not one that parity forbids, and can shrink the spread between polarisations. r²SCAN+rVV10 misplaces the f levels of uranium, so the transitions from or to them are unreliable.", "The onsets share the error of HSE06's gap. In our three tests on gaps that end in an empty f level, HSE06 without spin–orbit coupling lay 0 to 1.1 eV above the measured optical gap.", "Coordinates of k are in the reciprocal axes of the conventional cell.", "The remaining notes are on the crystal's structure and ground state.", "The gap in r²SCAN+rVV10 is typically 20 to 30% too narrow, by our tests.", "With spin–orbit coupling a gap in r²SCAN+rVV10 is usually too narrow, so it needn't be nearer the real one than the gap without."], "caution": "Some of these results are doubtful; see the notes after them.", "structure": {"cell": {"a": 6.852, "b": 7.432, "c": 12.067, "beta": 123.97}, "sites": [["Sr", "4e", 0.2181, 0.0846, 0.7475], ["Ca", "2a", 0, 0, 0], ["U", "2d", 0.5, 0, 0.5], ["S", "4e", 0.1416, 0.181, 0.4439], ["S", "4e", 0.2646, 0.7061, 0.4368], ["S", "4e", 0.3786, 0.0384, 0.2605]], "relaxed_in": "r²SCAN+rVV10", "starting_structure": "a calculated one from the Alexandria database"}, "values": {"refractive_index_at_long_wavelengths": 2.39, "electronic_permittivity": 5.7, "refractive_index_at_589_nm": 2.62, "refractive_index_at_589_nm_by_polarisation": {"at 20° from a": 2.59, "at 54° from c": 2.63, "along b": 2.63}, "birefringence_at_long_wavelengths": 0.028, "birefringence_at_589_nm": 0.04, "abbe_number": null, "onset_of_direct_absorption_at_1_per_μm_eV": 2.68, "onset_above_band_gap_eV": 0.32, "onset_of_direct_absorption_at_10_per_μm_eV": 2.82, "direct_absorption_at_589_nm_per_μm": 0, "efficiency_of_an_ideal_solar_cell_0.5_μm_thick_by_direct_absorption_percent": 9.8}, "ground_state": {"method": "r²SCAN+rVV10", "program": "dft", "energy_above_hull_meV_per_atom": 34, "magnetic_order": "none"}, "notes_on_the_results": {"notes": ["Every transition is moved up by 1.15 eV, which makes the least direct gap 2.36 eV, as in HSE06. That is also its band gap.", "The transition across r²SCAN+rVV10's least direct gap, at the zone-boundary point k = (0.5, 0, 0), is forbidden or nearly so: its Kane energy 2|p|²/m is under 0.01 eV. The first transition at that point whose mean Kane energy is 1 eV or more lies 2.99 eV higher.", "Direct absorption that is under 1 per μm, but can still matter in a thick piece, begins at the least direct gap of 2.36 eV.", "Some polarisation reaches 1 per μm at 2.65 eV, and at 2.74 eV all of them do, a spread of 0.09 eV. The first polarisation lies along a and the last along b, 90° apart.", "Up to 9 eV, the mean ε₂, smoothed by 0.1 eV, has peaks of 5.5 at 3.2 eV, 4.7 at 3.7 eV and 6.6 at 5.9 eV.", "The mean index rises by 0.2998 from 656 to 486 nm, for an Abbe number of 5.4, which doesn't count, since the crystal absorbs at or near those wavelengths.", "Sunlight (AM1.5G) offers 8.1 mA/cm² above the band gap of 2.36 eV, of which a film 500 nm thick on a mirror, with no reflection at its front, absorbs 5.2. With only the radiative loss of a perfect absorber with that gap, a film's efficiency would be 9.8%.", "Spin–orbit coupling, which is left out, narrows the least direct gap by 0.25 eV, and may move the onsets by as much."]}, "run_times": {"this_property": ["HSE06 single point with band energies (20 atoms, 36 k-points, bands at 6 k-points): 4.1 min on 32 vCPUs (Intel Xeon).", "r²SCAN+rVV10 single point with independent-particle optics (20 atoms, 36 k-points, 18-point k-mesh for the optics, 227 bands, k·p interpolation between the k-points): 27 s on 16 vCPUs (AMD EPYC).", "r²SCAN+rVV10 single point with independent-particle optics (20 atoms, 36 k-points, 1 k-point for the optics, 84 empty bands): 36 s on 16 vCPUs (Intel Xeon).", "Together these used 2.5 vCPU-hours."]}}